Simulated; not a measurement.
{"formula": "La2Ag", "space_group": "I4/mcm", "property": "relaxed structure and formation energy", "method": {"name": "r²SCAN", "program": "dft", "known_error": "On alloys and other crystals with few anions or none in our tests, it missed measured formation enthalpies by 0.05 eV per atom and volumes by 1.5% on average. Its competing phases and elements may have used any of our builds. Put on one zero, their energies agreed within 0.13 meV per atom in nine of ten, but about one magnetic run in fifty ended in another state."}, "notes": ["A learned potential took the relaxation's first steps, and DFT finished it. No distortion of lower symmetry was looked for, except any that an order of spins or orbitals brings, so the crystal may be unstable against one.", "The hull is built from a list of measured and predicted phases of these elements, in the same method. Most of those were relaxed by a learned potential and then loosely by DFT, which in a few left the potential's cell as it was.", "In our tests the cohesive energies of 22 transition metals missed by 0.4 eV per atom on average, and a compound carries its elements' errors in proportion.", "The states at the Fermi level are averaged over about 0.1 eV.", "The formation energy is relative to double hcp La and fcc Ag."], "values": {"formation_energy_eV_per_atom": -0.148, "energy_above_hull_meV_per_atom": 33, "cohesive_energy_eV_per_atom": 3.73, "band_gap_eV": 0.0, "states_at_fermi_level_per_eV_per_atom": 1.17, "unenhanced_sommerfeld_coefficient_mJ_per_K2_per_mol_of_atoms": 2.76, "density_g_per_cm3": 6.95, "volume_Å3_per_atom": 30.69, "magnetic_order": "none", "dimensions_of_bonding": 3, "is_polar": false, "nearest_neighbours_Å": {"Ag–Ag": 3.04, "La–Ag": 3.31}, "neighbours": {"La": "4 Ag at 3.31 Å and 7 La (1 at 3.46, 2 at 3.66 and 4 at 3.90 Å)", "Ag": "2 Ag at 3.04 Å and 8 La at 3.31 Å"}, "lowest_mixture_of_other_formulas": [{"formula": "LaAg", "space_group": "Pnma", "share_of_atoms": 0.667, "formation_energy_eV_per_atom": -0.268, "structure_is_by_analogy": true}, {"formula": "La", "share_of_atoms": 0.333}], "energy_above_that_mixture_meV_per_atom": 31}, "structure": {"cell": {"a": 7.789, "c": 6.071}, "sites": [["La", "8h", 0.1569, 0.6569, 0], ["Ag", "4a", 0, 0, 0.25]], "relaxed_in": "r²SCAN", "before_relaxation": {"source": "a calculated one from the Alexandria database", "space_group": "I4/mcm", "cell": {"a": 7.785, "c": 6.088}, "sites": [["La", "8h", 0.1568, 0.6568, 0], ["Ag", "4a", 0, 0, 0.25]]}}, "notes_on_the_results": {"notes": ["The crystal lies 33 meV per atom above another structure of this formula, one built by analogy with a form of La₂Au, in space group Pnma. That structure has a formation energy of −0.181 eV per atom and 31.2 Å³ per atom, and is listed with 12 atoms in its primitive cell. On its own mesh of k-points, that structure's gap is zero in r²SCAN.", "No lower state came from starting with parallel or opposed spins. The first, coarse run had moments, which died in the relaxation."]}, "run_times": {"relaxation_and_ground_state": ["The learned potential PET-MAD, first guess at the structure, which DFT may not use (6 atoms): 13 s on 4 vCPUs (AMD EPYC).", "r²SCAN single point, 16 runs: from 11 s (6 atoms, 192 k-points, light settings) to 1.7 min (12 atoms, 96 k-points, spin-polarised, light settings) on 4 vCPUs, summing to 9.7 min.", "r²SCAN relaxation (6 atoms, 6×6×6 k-mesh, spin-polarised, 5 steps): 18 s on 16 vCPUs (Intel Xeon).", "r²SCAN single point with band energies (6 atoms, 256 k-points, bands at 146 k-points): 51 s on 4 vCPUs (Intel Xeon).", "Together these used 48 vCPU-minutes."]}}